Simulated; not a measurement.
{"title": "Electromigration barriers: the Al vacancy on Ni2Al3(0001)", "crystal": {"formula": "Ni2Al3", "structure": "D513", "space group": "P-3m1 (164)", "r²SCAN conventional cell's edges in Å, and its angles": [4.006, 4.006, 4.866, 90.0, 90.0, 120.0]}, "face": "An ideal cut, bare and relaxed, with no search for a reconstruction or segregation. It has Al outermost. Of this plane's 5 ideal cuts it's the lowest in r²SCAN, at the exact composition. Those cuts are all between whole layers. A face with only part of its top layer wasn't among them, and can be lower.", "method": "Plane-wave PAW DFT, in a periodic slab of 90 atoms, 8.2 Å thick, with its lowest layers held, about 15 Å of vacuum and a dipole correction, at the perfect crystal's lattice at 0 K, with no spin–orbit coupling or zero-point energy. The learned potential PET-MAD proposed the starting structures, and gives none of the values. Structures and vibrations are r²SCAN's, without spin, with 0.25 eV of Gaussian smearing and k-points about 0.26 Å⁻¹ apart. Energies are single points on an interpolated mesh that is twice as fine, extrapolated from 0.15 eV of smearing to none, each with a search for lower electronic and magnetic states at 0.30 Å⁻¹. PBEsol and RPBE take those structures, scaled to their own volumes of the crystal. The smooth cutoff's middle is 480 eV in r²SCAN and 360 eV in the others. The vibrations of the saddle of hop 2 were run separately, in 4 minutes on an H100, and aren't among its listed runs.", "lab_check": "This method missed its lab check. The main method differed from 11 measured barriers of a metal's own adatom, on faces of Al, Cu, Ir, Rh and W, by 22% on average (9 too high), and gave no value for 1 more. Our limit for passing is 20%. Vacancies, formation energies and compounds' faces are unchecked.", "our_tests": "In r²SCAN, on pure metals, larger slabs moved 47 defects' easiest barriers on average by 5% of their mean size (0.29 eV at most, and 8 by over 10%), their formation energies by 10% (0.22 eV, and 22), and 39 activation energies by 4% (0.28 eV, and 7). Denser k-points moved barriers and activation energies by under 1% on average, and δD's prefactor by up to twofold. Compounds' faces weren't tested so. A search can miss a lower form or route. ", "about": "As this defect travels it carries 1 Al atom the other way. A migration barrier is the highest saddle of the lowest route found on which the defect advances without end, over the lowest form that has the same atoms, which needn't lie on that route. How much it carries depends on its number too, so the activation energy adds its formation energy, with atoms taken from or given to the bulk. That is an effective energy at 300 °C, with the chemical potentials that the bulk's single defects set at the exact composition. δD is its number per area in equilibrium, with its vibrations' entropy, times its diffusion coefficient and an atom's volume, on a terrace with no steps or thermal expansion. Neither δD nor the activation energy is given where it forms for under 0.15 eV in this slab, since a face with so cheap a defect wouldn't stay as it was cut. Rates are from classical harmonic transition-state theory, with the forms in equilibrium with each other, and are poor for barriers under about 0.15 eV. All methods use r²SCAN's vibrations of all the free atoms, in which any mode under 0.9 THz counts as that, but for a saddle's unstable one. Diffusion is that of a walk on the listed hops. A hop with no prefactor of its own takes that of r²SCAN's limiting one, and a form with no vibrations of its own takes the entropy of r²SCAN's lowest. The walk's count of parallel paths can be threefold off. The temperatures stand for a working chip, an accelerated test and the hottest step in making its wiring, at zero pressure. The current's force isn't calculated here. Lengths are in Å, volumes in Å³, charges in e and moments in μB. Directions have three indices. Bader charges are rough, and are left out where the program found their basins unstable.", "search": {"about": "The potential tried hops of near atoms of either element into an empty site, and of two in a chain where one alone fell back. The defect had to stay within about 5 Å across, with at most three further misplaced atoms or empty sites, and no deeper than 1.6 Å. It sought no saddle over 7 eV. r²SCAN screened the likely hops by single points, and refined the lowest routes by climbing-image elastic bands.", "on the potential": {"forms": 6, "elastic bands": 15}, "in r²SCAN": {"single points": 5, "relaxations": 2, "elastic bands": 3}}, "supercell": [[-6.009, 10.4079, 0.0], [-12.018, 0.0, 0.0], [0.0, 0.0, 23.0]], "top layers of the clean face, in r²SCAN": {"Ni": {"mean Bader charge": -2.42}}, "forms, with energies over each method's lowest": [{"form": 1, "energy, eV": {"r²SCAN": 0.0, "PBEsol": 0.0, "RPBE": 0.0}, "in r²SCAN": {"parts": [{"part": "Al vacancy", "site's depth under the top": 0.0, "neighbours": {"Ni": "1 at 2.26, 3 at 2.56", "Al": "3 at 2.72"}, "neighbours in the perfect cell": {"Ni": "1 at 2.38, 3 at 2.48", "Al": "3 at 2.79"}, "neighbours' mean Bader charges": {"Ni": -2.17, "Al": 1.8}}], "structure": {"elements, in order": "Al18Ni18Al35Ni18", "positions": [[-10.015, 8.095, 6.5], [-12.018, 6.9386, 8.2115], [-8.012, 4.6257, 6.5], [-10.015, 3.4693, 8.2115], [-6.009, 8.095, 6.5], [-8.012, 6.9386, 8.2115], [-6.009, 1.1564, 6.5], [-8.012, 0.0, 8.2115], [-4.006, 4.6257, 6.5], [-6.009, 3.4693, 8.2115], [-14.021, 8.095, 6.5], [-4.006, 6.9386, 8.2115], [-2.003, 1.1564, 6.5], [-4.006, 0.0, 8.2115], [-12.018, 4.6257, 6.5], [-2.003, 3.4693, 8.2115], [-10.015, 1.1564, 6.5], [0.0, 0.0, 8.2115], [-8.012, 9.2515, 7.5003], [-10.015, 8.095, 8.9226], [-6.009, 5.7822, 7.5003], [-8.012, 4.6257, 8.9226], [-16.024, 9.2515, 7.5003], [-6.009, 8.095, 8.9226], [-4.006, 2.3129, 7.5003], [-6.009, 1.1564, 8.9226], [-14.021, 5.7822, 7.5003], [-4.006, 4.6257, 8.9226], [-12.018, 9.2515, 7.5003], [-14.021, 8.095, 8.9226], [-12.018, 2.3129, 7.5003], [-2.003, 1.1564, 8.9226], [-10.015, 5.7822, 7.5003], [-12.018, 4.6257, 8.9226], [-8.012, 2.3129, 7.5003], [-10.015, 1.1564, 8.9226], [-8.0125, 9.2514, 9.9196], [-10.0053, 8.1011, 11.3687], [-12.0239, 6.9353, 13.0773], [-6.0115, 5.789, 9.8933], [-8.012, 4.6351, 11.3756], [-10.0111, 3.4667, 13.128], [-5.9663, 5.7664, 14.6871], [-16.0312, 9.2501, 9.8932], [-6.0205, 8.1016, 11.3692], [-8.0121, 6.9746, 13.2016], [-15.9896, 9.2214, 14.687], [-4.0015, 2.3073, 9.8931], [-6.0008, 1.1517, 11.376], [-8.0127, 0.0049, 13.1278], [-3.9978, 2.3577, 14.6867], [-14.0214, 5.7819, 9.8953], [-4.018, 4.6187, 11.3617], [-6.0136, 3.4666, 13.1284], [-14.0221, 5.7817, 14.6834], [-12.0114, 9.2506, 9.8933], [-14.0214, 8.1081, 11.3616], [-4.0008, 6.935, 13.0753], [-12.0539, 9.2223, 14.6873], [-12.0225, 2.3074, 9.8931], [-2.0029, 1.1438, 11.369], [-3.9763, -0.0185, 13.2024], [-12.0266, 2.3582, 14.6865], [-10.0126, 5.7885, 9.8933], [-12.0067, 4.6191, 11.3616], [-2.0032, 3.4757, 13.0748], [-10.0578, 5.766, 14.6876], [-8.0122, 2.3126, 9.8956], [-10.0237, 1.1515, 11.3758], [-0.033, -0.0185, 13.2029], [-8.013, 2.3129, 14.6885], [-8.013, 9.2512, 12.4295], [-10.0776, 8.0587, 13.7459], [-6.0207, 5.7787, 12.3026], [-8.0124, 4.6327, 13.7967], [-16.028, 9.2628, 12.3022], [-5.9465, 8.0583, 13.7454], [-4.0146, 2.3042, 12.302], [-6.0038, 1.1534, 13.7973], [-14.0213, 5.7821, 12.2973], [-3.9964, 4.6309, 13.7737], [-12.016, 9.2625, 12.3025], [-14.0218, 8.0837, 13.7734], [-12.0099, 2.3042, 12.302], [-2.004, 1.2288, 13.7449], [-10.0038, 5.779, 12.3027], [-12.0281, 4.6312, 13.7735], [-8.0125, 2.3127, 12.2924], [-10.0222, 1.1523, 13.7968]]}}}, {"form": 2, "energy, eV": {"r²SCAN": 1.2, "PBEsol": 1.16, "RPBE": 1.11}, "in r²SCAN": {"parts": [{"part": "Al vacancy", "site's depth under the top": 1.6}]}}], "hops, with energies likewise": [{"hop": 1, "from form": 1, "to form": 1, "moves": ["Al goes 2.76 Å, from Al's site to Al's site", "Al goes 2.76 Å, from Al's site to Al's site"], "saddle, eV": {"r²SCAN": 1.21, "PBEsol": 1.16, "RPBE": 1.11}, "r²SCAN Vineyard prefactor from form 1, THz": 200.0, "note": "To within 0.15 Å, its saddle is also that of hop 2, and they share its rate in the diffusion."}, {"hop": 2, "from form": 1, "to form": 2, "moves": ["Al goes 2.52 Å, from Al's site to Al's site"], "saddle, eV": {"r²SCAN": 1.21, "PBEsol": 1.16, "RPBE": 1.11}, "r²SCAN Vineyard prefactor from form 1, THz": 200.0, "note": "To within 0.15 Å, its saddle is also that of hop 1, and they share its rate in the diffusion."}], "directions": {"in any direction": {"the hops in one period of r²SCAN's route, each in some orientation and sense": [1], "limiting hop": {"r²SCAN": 1, "PBEsol": 1, "RPBE": 1}, "migration barrier, eV": {"r²SCAN": 1.21, "PBEsol": 1.16, "RPBE": 1.11, "spread": "0.10 eV, or 8% of their mean size"}, "activation energy, with its formation, eV": {"r²SCAN": 2.86, "PBEsol": 2.77, "RPBE": 2.4, "spread": "0.46 eV, or 17% of their mean size"}, "rates": {"r²SCAN unstable mode, i THz": 1.4, "r²SCAN Vineyard prefactor from form 1, in the fixed cell, THz": 200.0, "log10 of the passages over one such saddle each way, per second, over the number of defects in the lowest form": {"100 °C": {"r²SCAN": -2.0, "PBEsol": -1.4, "RPBE": -0.7, "spread": 1.3}, "300 °C": {"r²SCAN": 3.7, "PBEsol": 4.1, "RPBE": 4.5, "spread": 0.8}, "400 °C": {"r²SCAN": 5.3, "PBEsol": 5.6, "RPBE": 6.0, "spread": 0.7}}}, "log10 of the defect's own diffusion coefficient at 300 °C, in cm²/s": {"r²SCAN": -11.5, "PBEsol": -11.1, "RPBE": -10.7}, "log10 of δD, in cm³/s": {"100 °C": {"r²SCAN": -46.3, "PBEsol": -45.1, "RPBE": -40.1, "spread": 6.2}, "300 °C": {"r²SCAN": -32.8, "PBEsol": -32.1, "RPBE": -28.8, "spread": 4.0}, "400 °C": {"r²SCAN": -29.1, "PBEsol": -28.4, "RPBE": -25.7, "spread": 3.4}}, "limiting saddle, in r²SCAN": {"moving atoms": [{"element": "Al", "off the straight line": 0.2, "neighbours": {"Ni": "2 at 2.34, 1 at 2.36, 1 at 2.87", "Al": "2 at 2.93"}, "Bader charge": 1.35}, {"element": "Al", "off the straight line": 0.13, "neighbours": {"Ni": "1 at 2.36, 2 at 2.37, 1 at 2.74", "Al": "2 at 2.88"}, "Bader charge": 1.33}], "structure": {"elements, in order": "Al18Ni18Al35Ni18", "positions": [[-10.015, 8.095, 6.5], [-12.018, 6.9386, 8.2115], [-8.012, 4.6257, 6.5], [-10.015, 3.4693, 8.2115], [-6.009, 8.095, 6.5], [-8.012, 6.9386, 8.2115], [-6.009, 1.1564, 6.5], [-8.012, 0.0, 8.2115], [-4.006, 4.6257, 6.5], [-6.009, 3.4693, 8.2115], [-14.021, 8.095, 6.5], [-4.006, 6.9386, 8.2115], [-2.003, 1.1564, 6.5], [-4.006, 0.0, 8.2115], [-12.018, 4.6257, 6.5], [-2.003, 3.4693, 8.2115], [-10.015, 1.1564, 6.5], [0.0, 0.0, 8.2115], [-8.012, 9.2514, 7.5003], [-10.015, 8.095, 8.9226], [-6.009, 5.7822, 7.5003], [-8.012, 4.6257, 8.9226], [-16.024, 9.2514, 7.5003], [-6.009, 8.095, 8.9226], [-4.006, 2.3129, 7.5003], [-6.009, 1.1564, 8.9226], [-14.021, 5.7822, 7.5003], [-4.006, 4.6257, 8.9226], [-12.018, 9.2514, 7.5003], [-14.021, 8.095, 8.9226], [-12.018, 2.3129, 7.5003], [-2.003, 1.1564, 8.9226], [-10.015, 5.7822, 7.5003], [-12.018, 4.6257, 8.9226], [-8.012, 2.3129, 7.5003], [-10.015, 1.1564, 8.9226], [-8.012, 9.253, 9.8943], [-9.98, 8.0775, 11.3824], [-12.0167, 6.9249, 13.1243], [-6.0084, 5.7824, 9.8922], [-8.012, 4.6644, 11.3811], [-10.0208, 3.4802, 13.134], [-6.2583, 5.9261, 14.6342], [-16.0312, 9.2477, 9.8989], [-6.0439, 8.0774, 11.3824], [-8.012, 8.834, 14.6249], [-15.9975, 9.2607, 14.691], [-4.0026, 2.3137, 9.8966], [-6.0107, 1.1533, 11.3711], [-8.012, 0.0012, 13.1029], [-3.9802, 2.3336, 14.7032], [-14.021, 5.7787, 9.8965], [-4.0114, 4.6261, 11.3725], [-6.0031, 3.4802, 13.1339], [-14.021, 5.7532, 14.702], [-12.0107, 9.2477, 9.8989], [-14.021, 8.1008, 11.3692], [-4.0072, 6.9249, 13.1242], [-12.0445, 9.2607, 14.691], [-12.0213, 2.3137, 9.8966], [-2.003, 1.151, 11.374], [-3.9882, -0.003, 13.1502], [-12.0438, 2.3335, 14.7032], [-10.0156, 5.7824, 9.8922], [-12.0125, 4.6261, 11.3725], [-2.003, 3.4706, 13.0981], [-9.7653, 5.9263, 14.6342], [-8.012, 2.3199, 9.8986], [-10.0132, 1.1533, 11.3711], [-0.0177, -0.003, 13.1502], [-8.012, 2.2961, 14.6897], [-8.012, 9.2586, 12.3072], [-10.069, 8.1101, 13.7678], [-6.0056, 5.7797, 12.2973], [-8.012, 4.5853, 13.7688], [-16.0248, 9.2529, 12.3057], [-5.9549, 8.1101, 13.7678], [-4.0118, 2.309, 12.3077], [-6.0023, 1.1595, 13.7934], [-14.0209, 5.7861, 12.3058], [-4.0019, 4.6246, 13.7872], [-12.0171, 9.2529, 12.3057], [-14.021, 8.0873, 13.7911], [-12.0121, 2.309, 12.3078], [-2.003, 1.1744, 13.7824], [-10.0183, 5.7798, 12.2974], [-12.022, 4.6246, 13.7873], [-8.012, 2.3117, 12.3032], [-10.0216, 1.1595, 13.7934]]}}}}, "for reference, copper's vacancy on (111), calculated alike": {"migration barrier, eV": {"r²SCAN": 0.74, "PBEsol": 0.75, "RPBE": 0.63}, "activation energy, with its formation, eV": {"PBEsol": 1.68, "RPBE": 1.35}}, "doubts": ["Some of these results are doubtful; see the notes after them."], "notes_on_the_results": {"doubts": ["In r²SCAN the Al adatom on (0001) forms for under 0.15 eV, so in equilibrium this face wouldn't stay as it was cut."]}, "run_times": ["r²SCAN relaxation of the crystal, and its stresses in each functional, in the DFT code (5 atoms): 54 s on 16 vCPUs (AMD EPYC).", "r²SCAN relaxation of the clean face in the DFT code (10 atoms): 13 s on 16 vCPUs (AMD EPYC).", "r²SCAN relaxation, 3 runs (89 to 90 atoms): 17 to 98 s each on 16 vCPUs (AMD EPYC, Intel Xeon 6975P-C, Intel Xeon Platinum 8488C).", "r²SCAN single point, with a search for lower electronic states, in the DFT code (90 atoms): 462 s on 16 vCPUs (Intel Xeon 6975P-C).", "PBEsol single point, with a search for lower electronic states, in the DFT code (90 atoms): 84 s on 16 vCPUs (AMD EPYC 9R45).", "RPBE single point, with a search for lower electronic states, in the DFT code (90 atoms): 126 s on 16 vCPUs (Intel Xeon 6975P-C).", "r²SCAN vibrations in the DFT code (90 atoms): 378 s on 16 vCPUs (Intel Xeon).", "search for forms and paths on a learned potential (89 atoms): 375 s on 16 vCPUs (AMD EPYC).", "r²SCAN single points on proposed structures in the DFT code (89 atoms): 97 s on 16 vCPUs (AMD EPYC 9R45).", "r²SCAN climbing-image elastic band in the DFT code, 2 runs (89 atoms): 752 to 947 s each on 16 vCPUs (Intel Xeon).", "r²SCAN climbing-image elastic band in the DFT code (89 atoms): 39 s on one H100.", "r²SCAN single point, with a search for lower electronic states, in the DFT code, 4 runs (89 atoms): 26 to 34 s each on one H100.", "PBEsol single point, with a search for lower electronic states, in the DFT code, 4 runs (89 atoms): 14 to 19 s each on one H100.", "RPBE single point, with a search for lower electronic states, in the DFT code, 4 runs (89 atoms): 15 to 18 s each on one H100.", "r²SCAN vibrations, for some of the atoms, in the DFT code, 5 runs (89 atoms): 63 to 76 s each on one H100."]}